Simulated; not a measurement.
{"formula": "YWN3", "space_group": "Ama2", "property": "Seebeck coefficient against doping and temperature", "of": {"carriers": "holes"}, "method": {"name": "Boltzmann equation at a constant relaxation time, on r²SCAN's bands with spin–orbit coupling", "program": "The DFT code and BoltzTraP2 26.3.1", "known_error": "In our only tests with gaps over 1 eV in r²SCAN, on three oxides and TiCoSb, whose gaps reach 2.2 eV, it fell short of all 14 measured coefficients, typically by a third."}, "notes": ["BoltzTraP2 interpolated the bands from 455 k-points that symmetry leaves distinct, and misses further points near the edges by about 1 meV.", "Each mass is that of one parabolic band with as many holes and the same conductivity or Seebeck coefficient.", "While one sign of carrier conducts, the coefficient depends on how the relaxation time changes with energy, and not on its length. The second set of values has scattering in proportion to the density of states, which in doped crystals missed measurements by more, nearly always falling short, and sometimes had the wrong sign.", "The highest power factor is sought among the dopings of 10¹⁷ to 10²¹ per cm³ that give the coefficient the carriers' own sign, and leave the Fermi level within 0.5 eV of the gap.", "Doping only moves the Fermi level in the static crystal's bands, which is crude at 10²¹ per cm³. Phonon drag and polarons are left out, and whether the crystal can be so doped or so heated isn't calculated.", "The remaining notes are on the crystal's structure and ground state.", "The gap in r²SCAN is typically 20 to 30% too narrow, by our tests."], "caution": "Some of these results are doubtful; see the notes after them.", "values": {"net_doping_per_cm3": [1e+18, 1e+19, 1e+20, 1e+21], "seebeck_coefficient_microvolt_per_K": {"300 K": [673, 475, 283, 118], "600 K": [753, 555, 357, 163], "900 K": [784, 585, 387, 188]}, "seebeck_coefficient_with_scattering_by_density_of_states_microvolt_per_K": {"300 K": [580, 383, 197, 79], "600 K": [702, 504, 309, 137], "900 K": [752, 554, 357, 166]}, "seebeck_coefficient_by_axis_microvolt_per_K": {"a": {"300 K": [678, 480, 288, 122], "600 K": [756, 557, 359, 164], "900 K": [782, 584, 385, 185]}, "b": {"300 K": [646, 448, 252, 68], "600 K": [731, 533, 336, 155], "900 K": [800, 602, 405, 222]}, "c": {"300 K": [612, 414, 220, 51], "600 K": [712, 515, 319, 148], "900 K": [814, 618, 423, 253]}}, "conductivity_over_relaxation_time_1e18_per_ohm_m_s": {"300 K": [0.026, 0.26, 2.5, 21], "600 K": [0.02, 0.2, 1.9, 17], "900 K": [0.016, 0.16, 1.6, 14]}, "conductivity_over_relaxation_time_by_axis_1e18_per_ohm_m_s": {"a": {"300 K": [0.07, 0.69, 6.8, 59], "600 K": [0.055, 0.55, 5.4, 49], "900 K": [0.044, 0.44, 4.4, 40]}, "b": {"300 K": [0.005, 0.049, 0.47, 3.1], "600 K": [0.0029, 0.029, 0.28, 2.2], "900 K": [0.0023, 0.023, 0.23, 2.0]}, "c": {"300 K": [0.003, 0.029, 0.27, 1.3], "600 K": [0.0014, 0.014, 0.14, 0.97], "900 K": [0.0011, 0.011, 0.11, 0.95]}}, "undoped_seebeck_coefficient_microvolt_per_K": {"900 K": -233}, "undoped_seebeck_coefficient_with_scattering_by_density_of_states_microvolt_per_K": {"900 K": -857}, "undoped_seebeck_coefficient_by_axis_microvolt_per_K": {"a": {"900 K": 66}, "b": {"900 K": 960}, "c": {"900 K": -1028}}, "undoped_conductivity_over_relaxation_time_1e18_per_ohm_m_s": {"900 K": 0.00025}, "undoped_conductivity_over_relaxation_time_by_axis_1e18_per_ohm_m_s": {"a": {"900 K": 0.00052}, "b": {"900 K": 1.5e-05}, "c": {"900 K": 0.00022}}, "undoped_carriers_of_each_sign_per_cm3": {"900 K": 5800000000000000.0}, "fermi_level_below_the_valence_band_top_eV": {"300 K": [-0.13, -0.07, -0.01, 0.08], "600 K": [-0.33, -0.21, -0.09, 0.05], "900 K": [-0.55, -0.37, -0.19, 0.0]}, "conductivity_mass_in_electron_masses": {"300 K": [1.1, 1.1, 1.1, 1.3], "600 K": [1.4, 1.4, 1.5, 1.6], "900 K": [1.8, 1.8, 1.8, 2.0]}, "seebeck_mass_in_electron_masses": {"300 K": [4.0, 4.0, 4.1, 4.4], "600 K": [3.7, 3.7, 3.7, 3.5], "900 K": [3.2, 3.2, 3.1, 2.9]}, "highest_power_factor_over_relaxation_time_1e10_W_per_m_K2_s": {"300 K": 31, "600 K": 47, "900 K": 51}, "doping_at_that_power_factor_per_cm3": {"300 K": 6e+20, "600 K": 8e+20, "900 K": 1e+21}, "seebeck_coefficient_at_that_power_factor_microvolt_per_K": {"300 K": 151, "600 K": 182, "900 K": 191}, "gap_of_these_bands_eV": 1.77}, "structure": {"cell": {"a": 3.746, "b": 14.556, "c": 5.427}, "sites": [["Y", "4b", 0.25, 0.1704, 0], ["W", "4b", 0.25, 0.4117, 0.0486], ["N", "4b", 0.25, 0.0553, 0.6384], ["N", "4b", 0.25, 0.3033, 0.2284], ["N", "4b", 0.25, 0.3827, 0.7273]], "relaxed_in": "r²SCAN", "starting_structure": "a calculated one from the Materials Project"}, "ground_state": {"method": "r²SCAN", "program": "dft", "energy_above_hull_meV_per_atom": 35, "magnetic_order": "none"}, "notes_on_the_results": {"notes": ["The bands have a gap of 1.77 eV, against a gap of 1.77 eV without spin–orbit coupling.", "Within 0.3 eV of their top, the valence bands have maxima at a point near k = (0.3, 0, 0) (2 valleys) and at the zone-boundary point k = (0, 1, 0) (one valley, 0.24 eV lower). Here k is in the reciprocal axes of the conventional cell. Valleys with a barrier of under 15 meV between them count as one.", "The undoped values hang on the gap, and the coefficient above all on the assumption that electrons and holes have the same relaxation time. At 900 K they hold only for a perfect crystal, since a real one's defects can outnumber so few carriers. At 900 K the coefficient can be tens of μV/K off, since the sums count no state over 18 kT from the Fermi level. At 300 and 600 K the gap is too wide for the sums to give them.", "The values without an axis are for grains of all orientations side by side. It can conduct under 5% as well along b and along c as it does at best, so the coefficient there is of little use.", "The remaining notes are on the crystal's structure and ground state.", "The crystal lies 35 meV per atom above another structure of this formula, one from our own calculations in space group Pnma."]}, "run_times": {"this_property": ["r²SCAN+SOC single point with band energies, 3 runs (10 atoms, 80 k-points): from 13 s (bands at 56 k-points) to 34 s (bands at 248 k-points) on 16 vCPUs (AMD EPYC), summing to 74 s.", "BoltzTraP2, band interpolation and Boltzmann transport (10 atoms, 14 bands, 455 irreducible k-points): 6 s on 4 vCPUs (AMD EPYC).", "BoltzTraP2, band interpolation and search for valleys (10 atoms, 14 bands, 455 irreducible k-points): 3 s on 4 vCPUs (AMD EPYC).", "Together these used 20 vCPU-minutes."]}}